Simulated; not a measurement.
{"formula": "MgInGaTe4", "space_group": "I-4", "property": "electronic permittivity and Born charges", "method": {"name": "HSE06 perturbation theory, with the ions held, on the structure from r²SCAN+rVV10", "program": "dft", "known_error": "In our tests of HSE06 on 19 crystals without moments, the electronic permittivity was typically 2% from the measured one, and at worst 35% too low."}, "notes": ["The indices and the reflectance, at normal incidence, hold well below the gap and above the vibrations, and the polarisability is by Clausius and Mossotti's relation. A single permittivity is a mean over directions, and the single index and the reflectance follow from the mean electronic permittivity. The principal indices are listed lowest first, and the birefringence is their spread.", "Tensors have x along a and y in the plane of a and b, and a Born tensor is that of the atom at its site's listed position, with a row for each direction of the field.", "The structure's stability wasn't tested in HSE06.", "The values leave out spin–orbit coupling.", "The remaining notes are on the crystal's structure and ground state.", "The gap in r²SCAN+rVV10 is typically 20 to 30% too narrow, by our tests.", "With spin–orbit coupling a gap in r²SCAN+rVV10 is usually too narrow, so it needn't be nearer the real one than the gap without."], "caution": "Some of these results are doubtful; see the notes after them.", "structure": {"cell": {"a": 6.189, "c": 12.177}, "sites": [["Mg", "2a", 0, 0, 0], ["In", "2c", 0, 0.5, 0.25], ["Ga", "2b", 0, 0, 0.5], ["Te", "8g", 0.2128, 0.2621, 0.6313]], "relaxed_in": "r²SCAN+rVV10", "starting_structure": "a calculated one, made by putting other elements into a structure from the Materials Project or the Crystallography Open Database and relaxing it with the learned potential PET-OMat"}, "values": {"electronic_permittivity": 7.49, "refractive_index": 2.74, "principal_refractive_indices": [2.726, 2.726, 2.756], "birefringence": 0.03, "reflectance_below_the_gap": 0.216, "electronic_polarisability_Å3_per_formula_unit": 38.1, "electronic_permittivity_tensor": [[7.43, 0, 0], [0, 7.43, 0], [0, 0, 7.6]], "born_charges_e": [{"site": "Mg", "mean": 2.02, "tensor": [[2.17, -0.44, 0], [0.44, 2.17, 0], [0, 0, 1.73]]}, {"site": "In", "mean": 2.71, "tensor": [[2.6, -0.38, 0], [0.38, 2.6, 0], [0, 0, 2.93]]}, {"site": "Ga", "mean": 2.53, "tensor": [[2.42, 0.67, 0], [-0.67, 2.42, 0], [0, 0, 2.76]]}, {"site": "Te", "mean": -1.82, "tensor": [[-1.99, -0.33, -0.45], [-0.4, -1.6, 0.4], [-0.38, 0.28, -1.86]]}]}, "ground_state": {"method": "r²SCAN+rVV10", "program": "dft", "energy_above_hull_meV_per_atom": 0, "magnetic_order": "none"}, "notes_on_the_results": {"notes": ["Those differ slightly, which adds to the error of any difference between the runs, and can by itself fail a check.", "The field's first k-mesh was too coarse, so HSE06's response is from a finer one."]}, "run_times": {"this_property": ["HSE06 single point (7 atoms, 16 k-points): 9 s on 16 vCPUs (AMD EPYC).", "HSE06 DFPT permittivity and Born charges with their ground state (7 atoms, 16 k-points): 4.5 min on 16 vCPUs (AMD EPYC).", "r²SCAN DFPT permittivity and Born charges with their ground state (7 atoms, 16 k-points): 52 s on 4 vCPUs (AMD EPYC).", "r²SCAN DFPT permittivity and Born charges with their ground state (7 atoms, 75 k-points, 7×7×7 k-mesh for the density and further k-points of its own for the field's response): 74 s on 16 vCPUs (AMD EPYC).", "HSE06 DFPT permittivity and Born charges with their ground state (7 atoms, 75 k-points, further k-points of its own for the field's response): 9.3 min on 32 vCPUs (Intel Xeon).", "Together these used 6.6 vCPU-hours."]}}